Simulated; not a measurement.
{"formula": "LaAgIn2", "space_group": "Cmcm", "property": "optical response and colour of a metal", "method": {"name": "r²SCAN", "program": "dft", "known_error": "In our tests on 21 metals, its reflectance near 633 nm missed the measured one by 4 percentage points in the median, but by 19 to 28 in copper, TiN and AuAl₂, and in an earlier test by 38 in VN."}, "notes": ["The spectrum is that of independent particles, without local fields or spin–orbit coupling. The free electrons' damping isn't calculated, but taken as 0.1 eV. The transitions between bands are smeared by 0.1 eV, and their lifetimes, which would smooth peaks and dips, are left out.", "A reflectance is a flat surface's at normal incidence, and the colour is that of its mirror reflection in daylight. They and ε are means over polarisations. The film is free-standing and has that mean ε, and the sunlight is AM1.5G. The sphere is far smaller than the wavelength, and a value for a range is a mean over photon energy.", "r²SCAN puts the filled d bands of Ag too high, so any transitions from them begin too low, in a true metal by some tenths of an eV. r²SCAN misplaces the f levels of La, so the transitions from or to them are unreliable.", "The lowest plasmon is taken as the first energy at which ε₁ rises through zero with an ε₂ under 2, or under 5 if that zero is sharp. The strongest peak of energy loss can lie far higher. Over 8 eV ε₁ often grazes zero, so the plasmon can be many eV wide, and another zero could have counted. Its energy hasn't been tested against measurement."], "structure": {"cell": {"a": 4.893, "b": 11.24, "c": 7.319}, "sites": [["La", "4c", 0, 0.0923, 0.25], ["Ag", "4c", 0, 0.7998, 0.25], ["In", "8f", 0, 0.3733, 0.0501]], "relaxed_in": "r²SCAN", "starting_structure": "a calculated one from the Alexandria database"}, "values": {"unscreened_plasma_energy_of_free_electrons_eV": 3.34, "least_unscreened_plasma_energy_over_polarisations_eV": 2.98, "polarisation_of_plasmon_and_onset": "along b", "lowest_plasmon_eV": 11.59, "interband_onset_eV": null, "reflectance_percent": {"450 nm": 52, "550 nm": 58, "633 nm": 60, "650 nm": 60}, "permittivity_at_633_nm": {"ε1": -4.4, "ε2": 26}, "interband_ε2": {"0.5 eV": 29, "0.75 eV": 41, "1 eV": 33, "1.25 eV": 32, "1.5 eV": 32, "2 eV": 24, "3 eV": 14, "5 eV": 5.3}, "plasmonic_quality_−ε1/ε2_at_633_nm": 0.17, "colour_CIELAB": {"L*": 81, "a*": 0, "b*": 5, "C*": 5}, "sunlight_absorbed_by_an_opaque_piece_percent": 42, "daylight_through_a_10_nm_film_percent": 22, "width_of_hyperbolic_range_eV": 0.0, "absorption_of_a_small_sphere_in_water_um2_per_um3": {"400 to 700 nm": 15, "700 to 1350 nm": 4.2}, "mean_interband_ε2_from_800_to_2500_nm": 35}, "ground_state": {"method": "r²SCAN", "program": "dft", "energy_above_hull_meV_per_atom": 6, "magnetic_order": "none"}, "notes_on_the_results": {"notes": ["The free electrons' plasma energy is 3.34 eV (3.0 along a, 3.6 along b and 3.4 along c). The plasmon is given for light polarised along b, where the crystal conducts best. That polarisation's ε₁ first rises through zero at 0.49 eV, but with an ε₂ of 35 that is too damped to count as a plasmon. The lowest zero that is sharp, or has little loss, is the plasmon at 11.59 eV.", "Up to 8 eV, the mean ε₂ of the transitions between bands has a local peak of 42 at 0.7 eV. For light polarised along b, the ε₂ of the transitions between bands is already over 1 at 0.3 eV, the lowest energy that is looked at, so no onset is given. A clear window, in which it stays under 1 just above the plasmon, is looked for only where the plasmon lies under 5 eV.", "At 633 nm, by axis, ε is 0.41 + 26i along a, −12 + 32i along b and −1.6 + 19i along c. Depending on the polarisation, it reflects 58% along a, 68% along b and 54% along c, a contrast of 14 points.", "The absorption of a small sphere of it in water has no strong, clear peak between 0.5 and 5 eV, but rises to 94 μm² per μm³ by 5 eV. The sphere's plasmon needs ε₁ near −3.5 and a small ε₂.", "From 3.39 eV to 3.93 eV, ε₁ is negative for one polarisation and positive for another, and that is the widest of several such stretches. But to count as hyperbolic it has to be larger in size than ε₂ in both, and no such range is 0.05 eV wide. Within that stretch it comes nearest at 3.72 eV, where ε is 4.9 + 14i along a, −4.8 + 7.7i along b and −3.5 + 11i along c."]}, "run_times": {"this_property": ["r²SCAN single point with independent-particle optics (8 atoms, 288 k-points, 144-point k-mesh for the optics, 138 bands, k·p interpolation between the k-points): 2.0 min on 4 vCPUs (AMD EPYC)."]}}